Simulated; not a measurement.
{"kind": "the pinning of a ferroelectric domain wall by a point defect", "material": "HfO₂", "phase": "the polar orthorhombic phase (Pca2₁), with its long axis a, its polar and spacer layers of oxygen stacked along b, and its polar axis c. Its non-polar parent is taken as the cubic fluorite", "condition": "on its own relaxed lattice", "wall": "180° wall on (010), with the tetragonal pattern reversed and the polar layers in register, which is locally Pbca", "domains": "B is A under the operation (a,b,−c) about a cation's site of the cubic fluorite. The tetragonal pattern is the oxygen columns' alternating shift along a.", "route": "As the wall moves, the threefold oxygens pass through the cations' plane, into the next tetrahedron along c. A layer that is half switched shears towards the monoclinic phase, and isn't counted as a form of this wall.", "defect": "La in place of Hf paired with a vacancy of O, with a charge of +1", "site": "at (0, 0, 0) and (0.25, −0.25, 0.25) of the non-polar parent's cell. The oxygen's site has 3 cation neighbours in A and 3 in B", "method": "Plane-wave PAW DFT at 0 K, with no applied field and no zero-point energy, in our DFT code, whose builds are named with the runs below. The main method is r²SCAN+rVV10, on whose forces the structures were relaxed. The periodic cell has 168 sites and two walls, and is 35 Å long. Its vectors are held at the clean cell's, midway through a step. The defect repeats every 7.3 Å along the wall, one to 53 Å², and every energy is for that area. A uniform background balances its charge, with no correction. Its images make a charged sheet, whose field can attract a wall that is more polarisable than a domain. One wall was put at 4 places, 5.0 Å apart. At each, the defect began on its own site, wherever the switching had carried that, and its diffusion wasn't searched. Deep in a domain the defect lies 11.9 Å or more from either wall. Each time DFT relaxed it, the learned potential PET-MAD then relaxed 11 shaken copies, and DFT tried the lowest other forms that it found, and those from the wall's other places, if any. PET-MAD also relaxed up to 23 starts each time with one nearby oxygen moved by about 1 Å. DFT tried up to three low forms from those, and any like forms from the other places, short of a hop, which lowered none of the structures. Switching carries one part of the defect along, and a wall that leaves it behind wasn't calculated. A wall's stated distance leaves out any slide or lean of under a fifth of a step. At its lowest place, the host's moves and any empty site count from a clean cell whose wall lies only about there, which can shift them by 0.1 Å or more. A climbing elastic band joins each place to the next. It began on the clean wall's path, and on another too where PET-MAD found a lower one from other orders of the moving rows. The values in r²SCAN, PBEsol, LDA and HSE06 are single points on the main method's structures, stretched to each one's own lattice, which tend to agree better than separate relaxations would. Our DFT code's energies are on a shifted 2×2×1 k-mesh, at a cutoff of 540 eV (510 in HSE06). Its search for lower electronic states was on for each of those points, which were closed shells, without spin.", "numerical_checks": "For 55 cases in AlN, GaN and ZnO, a cell of 1.5 or 2 times the area, with longer columns, changed 54 bindings by 0.012 eV on average (7% of their mean size, and 0.15 eV at most, though some under 0.04 eV rose by half or more), and one by 0.22 eV, or 46% (GaN's N vacancy with a charge of +3, which took another form in the wider cell). But the barrier through the defect, less the clean wall's, fell in 46 of the 47 that have one, on average by about 100% of its mean size, and in nine enough to change its sign. For three defects in PbTiO₃, at 2.25 times the area, those two changes were 27% and 87%. For six at HfO₂'s Pbca wall, at twice the area, they were 7% and 104%, and for a charged vacancy the second changed sign. At another of HfO₂'s (010) walls three bindings fell by 8 to 38%, most for a charged vacancy that had held the wall partway through a step. So barriers, and such bindings, hold only for the cell that is named. Other walls of fluorites, and the niobates, hadn't been compared so. In 16 cases VASP's bindings on the same structures differed by 4% on average. Three times as many shaken copies changed none of 15 defects in AlN, HfO₂ and PbTiO₃ by over 1 meV, but shakes can miss a lower form altogether. Only fluorites can have had such starts, and the method says if they did. ", "series": ["The 180° wall on (010), with the tetragonal pattern reversed and the polar layers in register, which is locally Pbca, moving so that the threefold oxygens pass through the cations' plane, into the next tetrahedron along c, in HfO₂, on its own relaxed lattice, with a defect at (0, 0, 0) and (0.25, −0.25, 0.25) of the non-polar parent's cell, in a supercell of 168 sites, changing the defect", "The 180° wall on (010), with the tetragonal pattern reversed and the polar layers in register, which is locally Pbca, moving so that the threefold oxygens pass through the cations' plane, into the next tetrahedron along c, in HfO₂, with La in place of Hf paired with a vacancy of O, with a charge of +1, at (0, 0, 0) and (0.25, −0.25, 0.25) of the non-polar parent's cell, changing the cell's width", "The 180° wall on (010), with the tetragonal pattern reversed and the polar layers in register, which is locally Pbca, moving so that the threefold oxygens pass through the cations' plane, into the next tetrahedron along c, with La in place of a cation paired with a vacancy of O, with a charge of +1, at (0, 0, 0) and (0.25, −0.25, 0.25) of the non-polar parent's cell, in a supercell of 168 sites, changing the crystal"], "lab_check": "No measured wall energy, barrier or binding energy was found for HfO₂ or ZrO₂, so these values are unchecked. Of the first twelve 180° walls calculated in Hf₀.₅Zr₀.₅O₂, the main method's lowest is the one that is locally Pbca, which is the one that has been imaged (PMC8814215). That is a weak test, since earlier calculations agree. A preprint's line scans find more La at two of HfO₂'s walls than in the domains (arXiv:2603.15041), and our mark, set beforehand, was that La paired with a vacancy binds by over 0.05 eV at more than half of the walls. It does so at four of the six that were calculated, one of them by only 0.07 eV, and the other two give no binding, since the vacancy hops. That too is weak, as it tests only a sign, and our rule for telling a hop was settled after those runs.", "doubts": ["Some of these results are doubtful; see the notes after them."], "frame": "The wall lies in the xy plane, with the domain A above it and B below, and a step moves it upwards, so that B grows. From the non-polar parent, A's cations are shifted against its anions towards +x, and B's towards −x, and at a 90° wall both towards +z as well. A row is a line of atoms along x.", "meanings": "The binding energy is how far the lowest of the wall's places lies below the defect deep in the domain that it prefers. It's about zero or negative for a defect that repels the wall. It's counted from the named site, and another may be far lower even in a domain. The highest climb is the largest rise from any place to a later one as the wall passes, where steps beyond those calculated are taken to have the clean barrier.", "binding_energy_eV": {"r²SCAN+rVV10": 0.068, "r²SCAN": 0.068, "PBEsol": 0.064, "LDA": 0.065, "HSE06": 0.063}, "energy_deep_in_B_less_that_deep_in_A_eV": {"r²SCAN+rVV10": 0.0, "r²SCAN": 0.001, "PBEsol": 0.001, "LDA": 0.0, "HSE06": 0.002}, "clean_wall's_barrier_eV": {"r²SCAN+rVV10": 0.826, "r²SCAN": 0.856, "PBEsol": 0.806, "LDA": 0.84, "HSE06": 0.93}, "barrier_of_the_step_through_the_defect_upwards_and_downwards_eV": {"r²SCAN+rVV10": [0.978, 0.78], "r²SCAN": [0.969, 0.783], "PBEsol": [0.932, 0.756], "LDA": [0.99, 0.808], "HSE06": [0.993, 0.824]}, "highest_climb_to_pass_the_defect_upwards_and_downwards_eV": {"r²SCAN+rVV10": [1.086, 1.018], "r²SCAN": [1.111, 1.042], "PBEsol": [1.04, 0.975], "LDA": [1.071, 1.006], "HSE06": [1.169, 1.104]}, "agreement": "The methods agree on the sign of the defect's binding energy to the wall, and span 7% of the largest value. The methods disagree on the sign of the barrier of the step through the defect, as the mean of its two directions, less the clean wall's, and span 137% of the largest value. The methods agree on the sign of the highest climb to pass the defect, in the harder direction, less the clean wall's barrier, and span 11% of the largest value.", "as_the_wall_passes": {"states": ["defect deep in A", "wall 8.1 Å below the pair's middle", "top of band 1", "wall 3.1 Å below the pair's middle", "top of band 2", "wall 1.9 Å above the pair's middle", "top of band 3", "wall 6.9 Å above the pair's middle", "defect deep in B"], "energies_eV": {"r²SCAN+rVV10": [0.0, -0.012, 0.831, -0.068, 0.91, 0.13, 1.018, 0.021, 0.0], "r²SCAN": [0.0, -0.013, 0.862, -0.068, 0.902, 0.118, 1.043, 0.024, 0.001], "PBEsol": [0.0, -0.011, 0.805, -0.064, 0.869, 0.112, 0.976, 0.023, 0.001], "LDA": [0.0, -0.01, 0.833, -0.065, 0.925, 0.117, 1.006, 0.021, 0.0], "HSE06": [0.0, -0.013, 0.934, -0.063, 0.93, 0.107, 1.106, 0.027, 0.002]}}, "in_r²SCAN+rVV10": {"clean_wall_energy_mJ_per_m2": -39, "single_domain": {"lattice_Å": {"a": 5.231, "b": 5.018, "c": 5.043}, "change_of_polarisation_as_the_wall_passes_by_Berry_phases_µC_per_cm2": 136.1}, "deep_in_A": {"La in place of Hf": {"distances_to_the_nearest_counter_ions_Å": [2.19, 2.25, 2.36, 2.39, 2.39, 2.43, 3.09, 3.1], "Bader_charge": 2.11}, "a vacancy of O": {"distances_of_the_nearest_counter_ions_from_the_empty_site_Å": [2.14, 2.34, 2.38, 3.28]}, "from_the_first_part_to_the_second_Å": [0.66, 1.82, -0.91], "furthest_move_of_a_host_atom": "Hf, by 0.31 Å"}, "deep_in_B": {"La in place of Hf": {"distances_to_the_nearest_counter_ions_Å": [2.19, 2.25, 2.36, 2.39, 2.39, 2.43, 3.09, 3.09], "Bader_charge": 2.11}, "a vacancy of O": {"distances_of_the_nearest_counter_ions_from_the_empty_site_Å": [2.14, 2.34, 2.38, 3.28]}, "from_the_first_part_to_the_second_Å": [-0.67, 1.82, -0.91], "furthest_move_of_a_host_atom": "O, by 0.31 Å"}, "at_the_lowest_of_the_wall's_places": {"La in place of Hf": {"distances_to_the_nearest_counter_ions_Å": [2.2, 2.25, 2.37, 2.38, 2.42, 2.42, 3.05, 3.14], "Bader_charge": 2.11}, "a vacancy of O": {"distances_of_the_nearest_counter_ions_from_the_empty_site_Å": [2.15, 2.35, 2.4, 3.34]}, "from_the_first_part_to_the_second_Å": [0.61, 1.86, -0.89], "furthest_move_of_a_host_atom": "Hf, by 0.32 Å"}}, "from_the_last_filled_level_to_the_first_empty_one_on_the_k-mesh_deep_in_A_deep_in_B_and_at_the_lowest_place_eV": {"about": "The charged sheet bends the bands across this cell, which can narrow these by 1 eV or more, and in a squat cell its images can widen them. So they're neither the crystal's gap nor a lone defect's level.", "r²SCAN+rVV10": [3.41, 3.41, 3.33], "HSE06": [4.45, 4.45, 4.38], "with_the_walls_and_no_defect": {"r²SCAN+rVV10": 5.1, "HSE06": 6.25}}, "structure_in_r²SCAN+rVV10": {"about": "The atoms within 3.9 Å of the first-named part of the defect at the lowest of the wall's places, in Å from it.", "atoms": ["La 0.000 0.000 0.000", "O 0.619 -0.753 -1.973", "O -1.309 -1.380 1.202", "O 1.335 1.283 1.474", "O 1.287 -1.603 1.196", "O -2.124 0.650 -0.959", "O -1.337 1.378 1.481", "O 2.855 0.627 -0.887", "O -1.857 -1.977 -1.587", "O 0.465 -3.343 -0.873", "Hf -2.594 2.343 0.103", "Hf 2.511 -0.266 2.466", "O 0.674 -0.757 3.417", "Hf -2.543 -0.237 2.497", "Hf 2.673 2.404 0.224", "Hf -0.003 -2.574 2.528", "Hf -0.011 2.699 2.444", "Hf 2.465 -0.274 -2.669", "Hf -2.370 -2.827 0.224", "Hf -0.059 -2.558 -2.696", "Hf -2.594 -0.302 -2.654", "Hf 2.449 -2.889 0.103"]}, "notes_on_the_results": {"doubts": ["Deep in A the search also found a form that is 0.71 eV lower in r²SCAN+rVV10. It isn't counted, since an atom had hopped or too much of the host had moved, so the form that is counted is only metastable.", "Deep in B the search also found a form that is 0.71 eV lower in r²SCAN+rVV10. It isn't counted, since an atom had hopped or too much of the host had moved, so the form that is counted is only metastable."]}, "run_times": ["r²SCAN+rVV10 relaxation of the unit cell in our DFT code, with starts or steps proposed by the learned potential PET-MAD, and its Berry phases (12 atoms): 73 s on 8 vCPUs (AMD EPYC).", "r²SCAN+rVV10 relaxations and elastic bands of a clean wall in our DFT code, with starts or steps proposed by the learned potential PET-MAD (84 atoms): 2,595 s on 8 vCPUs (AMD EPYC).", "r²SCAN+rVV10 single points in our DFT code, with a search for lower electronic states, 3 runs (84 to 168 atoms): 558 to 2,097 s each on 8 vCPUs (AMD EPYC).", "r²SCAN+rVV10 relaxations and elastic bands of the clean wall in the defect's cell, in our DFT code, with starts or steps proposed by the learned potential PET-MAD (168 atoms): 2,444 s on 16 vCPUs (AMD EPYC).", "r²SCAN+rVV10 relaxations of the defect with the wall at one place, in our DFT code, with starts or steps proposed by the learned potential PET-MAD, 6 runs (167 atoms): 393 to 596 s each on 8 vCPUs (AMD EPYC).", "r²SCAN+rVV10 relaxations in our DFT code, where the defect's forms at the wall's places differed, from each other's: 5 s on 8 vCPUs (AMD EPYC).", "a search by the learned potential PET-MAD for forms of the defect with one anion moved far, and r²SCAN+rVV10 relaxations in our DFT code of any low ones, 6 runs (167 atoms): 176 to 399 s each on 16 vCPUs (AMD EPYC).", "r²SCAN+rVV10 elastic bands of one step of the wall, in our DFT code, with starts or steps proposed by the learned potential PET-MAD, 3 runs (167 atoms): 1,772 to 3,339 s each on 8 vCPUs (AMD EPYC).", "r²SCAN relaxation of the unit cell in our DFT code, with starts or steps proposed by the learned potential PET-MAD, and its Berry phases (12 atoms): 61 s on 8 vCPUs (AMD EPYC).", "r²SCAN single points in our DFT code, with a search for lower electronic states, 2 runs (167 to 168 atoms): 1,211 to 2,477 s each on 8 vCPUs (AMD EPYC).", "PBEsol relaxation of the unit cell in our DFT code, with starts or steps proposed by the learned potential PET-MAD, and its Berry phases (12 atoms): 63 s on 8 vCPUs (AMD EPYC).", "PBEsol single points in our DFT code, with a search for lower electronic states, 2 runs (167 to 168 atoms): 417 to 565 s each on 8 vCPUs (AMD EPYC).", "LDA relaxation of the unit cell in our DFT code, with starts or steps proposed by the learned potential PET-MAD, and its Berry phases (12 atoms): 55 s on 8 vCPUs (AMD EPYC).", "LDA single points in our DFT code, with a search for lower electronic states, 2 runs (167 to 168 atoms): 275 to 539 s each on 8 vCPUs (AMD EPYC).", "HSE06 relaxation of the unit cell in our DFT code, with starts or steps proposed by the learned potential PET-MAD (12 atoms): 63 s on 8 vCPUs (AMD EPYC).", "HSE06 single points in our DFT code, with a search for lower electronic states (168 atoms): 107 s on one H200.", "HSE06 single points in our DFT code, with a search for lower electronic states (167 atoms): 202 s on one H100."]}